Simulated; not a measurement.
{"formula": "Pr2Co2SiC", "space_group": "Immm", "property": "electric field gradients and quadrupole couplings", "method": {"name": "r²SCAN", "program": "our DFT code", "known_error": "In our tests on 74 crystals, none a known magnet or with a U, 83 quadrupole couplings lay typically 10% from the measured ones, but small ones can be far off, and in four salts with nearly degenerate d orbitals Fe's Mössbauer splittings were mostly 1.6 to 3 times too large."}, "notes": ["The gradients are for atoms at rest. Vzz is the tensor's principal value of largest size. A coupling is the size of eQVzz/h, for the isotope's tabulated quadrupole moment Q (Stone, IAEA, INDC(NDS)-0833, 2021).", "The gradients are those of the magnetic state, whose order, uneven filling of the orbitals or slight distortion can give a site a gradient or an asymmetry that the structure's symmetry forbids. Where it makes a site's atoms differ, the largest is given. An NQR line leaves out the hyperfine field of that order, which would split it.", "In our tests on five metals of lanthanides with 4f in the core, each relaxed in both codes, our DFT code's and VASP's gradients at atoms other than the lanthanide and Pt differed by up to a quarter, and small ones and their asymmetries by more.", "Any hyperfine field from the 4f moments of Pr is left out.", "The remaining notes are on the crystal's structure and ground state.", "Pr is calculated as trivalent, with its 4f electrons held in the core, so their moment and levels are left out. Its PAW file is pslibrary's, regenerated with an added f projector that was set by agreement with VASP.", "r²SCAN can give a metal moments that are too large, or that the real one lacks, and can choose the wrong order."], "caution": "Some of these results are doubtful; see the notes after them.", "values": {"sites": {"Pr": {"Vzz_1e21_V_per_m2": null}, "Co": {"Vzz_1e21_V_per_m2": -5.37, "asymmetry": 0.61, "Vzz_axis": "along b (towards a neighbouring C)", "isotope": "59Co", "quadrupole_coupling_size_MHz": 54.6, "highest_NQR_line_MHz": 11.2}, "Si": {"Vzz_1e21_V_per_m2": -4.63, "asymmetry": 0.81}, "C": {"Vzz_1e21_V_per_m2": -2.85, "asymmetry": 0.22}}}, "structure": {"cell": {"a": 3.918, "b": 6.055, "c": 9.14}, "sites": [["Pr", "4i", 0, 0, 0.3095], ["Co", "4g", 0, 0.2066, 0], ["Si", "2b", 0, 0.5, 0.5], ["C", "2d", 0.5, 0, 0.5]], "relaxed_in": "r²SCAN", "starting_structure": "a measured one from the Crystallography Open Database"}, "ground_state": {"method": "r²SCAN", "program": "our DFT code", "energy_above_hull_meV_per_atom": 0, "magnetic_order_without_4f_moments": "antiferromagnetic"}, "notes_on_the_results": {"notes": ["In 10²¹ V/m², Vzz comes out as −14.0 (asymmetry 0.99) at Pr. That isn't given as a value, since the 4f electrons are frozen as a round shell, which leaves out their own gradient.", "By Löwdin's projections, Co's d orbitals hold 7.86 electrons, and dxy + dx²−y² − (dxz + dyz)/2 − dz² is +0.29, with z along the axis of Vzz. These counts move charge from anions to cations, so they compare only between sites with like neighbours, and to about 0.03 electron. A positive imbalance makes Vzz more positive, but uneven p orbitals, which aren't counted, often outweigh it.", "At Si and C, a coarser mesh of k-points may change the gradient by up to a quarter, or by 0.04 × 10²¹ V/m² where it is small.", "Where the asymmetry is near 1, Vzz's sign and axis say little."]}, "run_times": {"this_property": ["Our DFT code, r²SCAN single point with electric field gradients, 2 runs (12 atoms, spin-polarised): 52 s (384 k-points) and 1.7 min (968 k-points) on 16 vCPUs (AMD EPYC).", "Our DFT code, r²SCAN single point (12 atoms, 512 k-points, spin-polarised): 76 s on 16 vCPUs (AMD EPYC).", "Together these used 61 vCPU-minutes."]}}